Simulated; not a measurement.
{"property": "capture of carriers at a defect's level", "host": "β-Ga₂O₃", "formula": "Ga2O3", "space_group": "C2/m", "defect": "Mo on a site of Ga", "symbol": "Mo_Ga", "level": "(+2/+1)", "lies_on": "site 2 of Ga's 2 kinds (6 O at a mean 2.00 Å in the crystal)", "series": ["Capture at the levels of Mo_Ga in β-Ga₂O₃", "Capture at the (+2/+1) level of Mo_Ga in β-Ga₂O₃, alone and with a neighbouring defect", "Capture at the (+2/+1) level of defects on a site of Ga in β-Ga₂O₃", "Capture at the (+2/+1) level of Mo on a cation's site, in several hosts"], "method": "Every value is calculated by DFT, and not measured, in our plane-wave PAW DFT code. Each is under its method's name: the screened hybrid HSE06; DD-r²SCAN, which is r²SCAN with a share of 1/ε∞ = 0.265 of unscreened exact exchange; the middle-range hybrid HISS; or plain r²SCAN, whose gap is too narrow. The cell has 170 sites, on r²SCAN's lattice, with one mean-value k-point and smooth cutoffs centred on 510 eV (HSE06 and HISS) and 540 eV (DD-r²SCAN and r²SCAN). Each charge's start came from a search of many sites, shapes and spins in r²SCAN and HSE06, on an earlier build. HSE06 relaxed those starts. To find two states that a downhill path joins, one charge's structure is then given the other charge and relaxed. Each method relaxed both states at those spins, and followed each along the line through the minima, with closed shells kept unpolarised. Lower electronic states were searched for at both minima's structures, and not at the other points. The points take a looser SCF tolerance than the default, which moved a test's energy by under 0.2 meV. Where the carrier leaves its orbital on the defect, the difference of the two curves is extended as a straight line. Levels have Kumagai and Oba's correction (Phys. Rev. B 89, 195205), and count from that method's own band edges. The ions beyond the cell are added, as a second vibration that a point charge displaces, to the relaxation energies, Huang–Rhys factors, light, barriers and cross-sections. Cross-sections follow Alkauskas, Yan and Van de Walle (Phys. Rev. B 90, 075202), on each method's anharmonic curves. All take HSE06's electron–phonon coupling with the bands within 26 meV of the edge, uncorrected for the cell's charge, and a point charge's Sommerfeld factor at HSE06's harmonic mean mass. That analysis is by our own code. There is no spin–orbit coupling, dispersion term, vibrational entropy or narrowing of the gap by vibrations.", "lab_check": {"result": "This kind missed most of the marks that were set before it was compared with measurements. Only its levels passed. The figures are HSE06's, mostly for Si, Ge and GaN, and no gate oxide or silicon nitride was checked.", "levels": "Passed in HSE06 and DD-r²SCAN, and missed in the other two. 55 of 57 were found, and missed by 0.13 eV on average (10% of the gap), and by up to 0.67. DD-r²SCAN's missed by 0.13, HISS's by 0.18 and r²SCAN's by 0.28. Differences within a host missed by 0.14 eV, which is 90% of their mean size, though those over 0.2 eV had the right sign in 93% of pairs. The only three in oxides (Ga₂O₃ and ZnO) were all about 0.4 eV too shallow (34 to 71% of their depth). HSE06's gaps of GaN and AlN are 8% too narrow, and the other hybrids' 5 to 16% too wide. Oxides' gaps may be further off.", "relaxation_energies": "Missed. 20 were too large by 0.17 eV on average (53% of the measured mean), as an offset and not a factor, and the other hybrids' were larger still. In GaN about 0.07 eV of that comes from how the measured ones are defined. Changes within a host were good to 28%, and those over 0.1 eV had the right sign in 96% of pairs. Ten phonon energies were 37% too low, largely as they leave out the ions beyond the cell.", "light": "Missed. All 16 energies were too low, by 0.45 eV on average (17%; DD-r²SCAN's missed by 12% and HISS's by 11%) and by up to 1.3 in ZnO, though changes over 0.2 eV within a host all had the right sign. Ten widths in GaN were within 11% on average, but their order was unreliable.", "cross_sections": "Missed badly. 30 of 44 got a value. The 16 that release under three times their relaxation energy were off by a median factor of 10, and by up to 10⁵. The other 14 were off by a median factor of about 6,000, and by up to 10¹⁰ or more, nearly all too low, as were all 7 at attractive centres.", "barriers": "Missed. The cross-sections' own had a value for only 11, which missed by 0.02 eV on average, or as much as their size. Of the 16 classical barriers on the curves, 8 were under 0.1 eV, and the rest were 0.12 to 2.3 eV. So a high barrier or a small cross-section here doesn't show that the real capture is slow."}, "known_error": "A random sample, of 69 levels of 25 defects, was repeated in HSE06 in a cell about twice as large, at one k-point. In gaps over 2 eV the levels moved by 0.3% of the gap on average, the relaxation energies by 1.5% of their mean and the barriers by 5% of theirs. In narrower gaps those were 1.3%, 7% and 27%, the last mostly in a few cases. Cross-sections typically moved under twofold, but at worst by over 10⁵ (in Ge). By the later, fuller set of those repeats, about one in nine distances between the minima, and one in seven Huang–Rhys factors, moved by 10% or more. Searching 26 crossings in all coordinates changed their barriers by about 20% of their mean, and lowered 5 by over 0.1 eV. In a small cell, VASP's HSE06 repeated 172 sums of the two relaxation energies to 0.3% of their mean in the wider gaps, and to 0.5% in the narrower. In one more it ended in another electronic state, and was 55% higher. A barrier that rests on an extended curve is rough. Searching 61 defects again, with three times the random moves, found a lower state at 7 of their 183 stable charges (4%).", "definitions": "Q is the mass-weighted distance along the straight line from the higher charge's minimum (x = 0) to the lower's (x = 1). A charge's relaxation energy is its energy at the other's structure above its own minimum. Its phonon energy is from the cell's curvature along Q about that minimum, and its Huang–Rhys factor counts the phonons in its relaxation. A barrier on the curves is the least classical energy at which the two states meet, with the carrier at its band's edge. Tunnelling or a crossing off the line can make a real activation energy far lower, and a repulsive centre's field adds to it. Marcus's is (released − λ)²/4λ, for the mean relaxation energy λ, where the two are within twofold. A capture is inverted if it releases more than the final charge's relaxation energy. Light's energies are vertical ones, between the level and that band's edge. They're given where they lie in the gap and both charges keep the carrier on the defect, and don't show that it glows. A width is at half height, for a Gaussian. It takes one vibration along the line for all those in the cell, and so is narrower than they would give wherever soft and stiff ones both take part. A cross-section is for direct capture by many phonons alone, into one final structure, and is the coefficient over √(3kT/m), with the density-of-states mass. It leaves out capture through excited or hydrogen-like states, other vibrations, Auger capture and light, so a real one can be far larger. The carrier is taken to be in its band, though many oxides trap holes by themselves. A host's atom between the sites, with an empty site beside it, has sometimes just swung aside by about 1 Å, with its bonds whole. A small v is a vacancy.", "notes_with_values_in_HSE06_unless_they_name_another_method": ["In this host HSE06 traps a hole with no defect, about 0.24 eV from its band's edge. So a defect binds one only by as much as its level is deeper than that.", "Some of these results are doubtful; see the notes after them."], "band_gap_eV": {"HSE06": 4.21, "DD-r²SCAN": 5.54, "HISS": 5.39, "r²SCAN": 3.02}, "level_above_valence_band_eV": {"HSE06": 2.07, "DD-r²SCAN": 2.51, "HISS": 2.38, "r²SCAN": 1.41}, "distance_between_the_minima_u½Å": {"HSE06": 1.79, "DD-r²SCAN": 1.85, "HISS": 1.91, "r²SCAN": 1.69}, "longest_move_of_an_atom_Å": {"HSE06": 0.12, "DD-r²SCAN": 0.13, "HISS": 0.14, "r²SCAN": 0.11}, "part_of_each_relaxation_energy_from_ions_beyond_the_cell_eV": 0.3, "states": [{"charge": 2, "net_spin_μB": 1, "structure_in_HSE06": "One Mo lies on a 6-fold site of Ga, with 6 O at 1.91 to 2.09 Å.", "relaxation_energy_eV": {"HSE06": 0.99, "DD-r²SCAN": 1.05, "HISS": 1.09, "r²SCAN": 0.9}, "phonon_energy_meV": {"HSE06": 44, "DD-r²SCAN": 44, "HISS": 44, "r²SCAN": 43}, "Huang_Rhys_factor": {"HSE06": 20.0, "DD-r²SCAN": 21.0, "HISS": 22.0, "r²SCAN": 18.0}}, {"charge": 1, "net_spin_μB": 2, "structure_in_HSE06": "One Mo lies on a 6-fold site of Ga, with 6 O at 1.94 to 2.11 Å.", "relaxation_energy_eV": {"HSE06": 1.01, "DD-r²SCAN": 1.09, "HISS": 1.14, "r²SCAN": 0.92}, "phonon_energy_meV": {"HSE06": 43, "DD-r²SCAN": 44, "HISS": 44, "r²SCAN": 43}, "Huang_Rhys_factor": {"HSE06": 20.0, "DD-r²SCAN": 22.0, "HISS": 23.0, "r²SCAN": 18.0}}], "electron_capture": {"reaction": "Mo_Ga(+2) + e⁻ → Mo_Ga(+1)", "centre": "attractive", "energy_released_eV": {"HSE06": 2.14, "DD-r²SCAN": 3.03, "HISS": 3.01, "r²SCAN": 1.61}, "barrier_rests_on_an_extended_curve_in": "HSE06, DD-r²SCAN, HISS and r²SCAN", "Marcus's_barrier_eV": {"HSE06": 0.32, "DD-r²SCAN": 0.89, "HISS": 0.8, "r²SCAN": 0.14}, "emitted_light_eV": {"HSE06": 1.13, "DD-r²SCAN": 1.93, "HISS": 1.87, "r²SCAN": 0.69}, "its_width_at_0_K_eV": {"HSE06": 0.54, "r²SCAN": 0.52}, "absorbed_light_that_frees_the_carrier_eV": {"HSE06": 3.13, "DD-r²SCAN": 4.08, "HISS": 4.1, "r²SCAN": 2.51}, "doubts_on_the_cross_section": "With the coupling at Mo_Ga(+2) instead, HSE06 gives 8.6e-21 cm². An attractive centre often captures much faster through its hydrogen-like states.", "direct_multiphonon_cross_section_at_300_K_cm²": {"HSE06": 2.1e-17, "DD-r²SCAN": 7.5e-22, "HISS": 3.2e-21, "r²SCAN": 1.1e-15}, "its_range_among_the_hybrids_in_decades": 4.4, "in_HSE06": {"coupling_eV_per_u½Å": 0.021, "coupling_taken_at": "Mo_Ga(+1)", "Sommerfeld_factor_at_300_K": 15.0, "coefficient_at_300_K_cm³_per_s": 4.6e-10, "cross_section_cm²": {"150 K": 1.4e-17, "450 K": 4.6e-17}, "its_activation_energy_near_300_K_eV": 0.04}}, "hole_capture": {"reaction": "Mo_Ga(+1) + h⁺ → Mo_Ga(+2)", "centre": "repulsive", "energy_released_eV": {"HSE06": 2.07, "DD-r²SCAN": 2.51, "HISS": 2.38, "r²SCAN": 1.41}, "barrier_on_the_curves_eV": {"r²SCAN": 0.08}, "Marcus's_barrier_eV": {"HSE06": 0.29, "DD-r²SCAN": 0.48, "HISS": 0.36, "r²SCAN": 0.07}, "emitted_light_eV": {"HSE06": 1.08, "DD-r²SCAN": 1.46, "HISS": 1.29, "r²SCAN": 0.52}, "its_width_at_0_K_eV": {"HSE06": 0.53, "DD-r²SCAN": 0.55, "HISS": 0.55}, "absorbed_light_that_frees_the_carrier_eV": {"HSE06": 3.08, "DD-r²SCAN": 3.61, "HISS": 3.52, "r²SCAN": 2.33}, "doubts_on_the_cross_section": "The coupling along the line is very weak, as it is where symmetry forbids it, so other vibrations, or a band just past the edge, may carry the capture. A point charge overstates the repulsion of so heavy or weakly screened a carrier.", "direct_multiphonon_cross_section_at_300_K_cm²": {"HSE06": 3.5e-24, "DD-r²SCAN": "under 1e-24", "HISS": "under 1e-24", "r²SCAN": 5.2e-22}, "in_HSE06": {"coupling_eV_per_u½Å": 0.004, "coupling_taken_at": "Mo_Ga(+2)", "Sommerfeld_factor_at_300_K": 1.4e-05, "coefficient_at_300_K_cm³_per_s": 2.1e-17, "cross_section_cm²": {"150 K": "under 1e-24", "450 K": 5.3e-23}, "its_activation_energy_near_300_K_eV": 0.17}}, "agreement_between_methods": {"the_level_lies": {"in the gap's lower half": "HSE06, DD-r²SCAN, HISS and r²SCAN"}, "the_lower_barrier_on_the_curves_is": {"neither, within 0.05 eV or both too high": "HSE06", "the hole's": "DD-r²SCAN, HISS and r²SCAN"}, "the_electron's_capture_is": {"inverted": "HSE06, DD-r²SCAN, HISS and r²SCAN"}, "the_hole's_capture_is": {"inverted": "HSE06, DD-r²SCAN, HISS and r²SCAN"}, "range_of_λ_among_the_hybrids_as_percent_of_its_mean": 11}, "atoms_in_HSE06": {"orbital_that_takes_the_carrier": "By Löwdin's projections at x = 0.5 and one k-point, which can make like atoms differ, it has 69% on Mo1 (mostly d) and 9% on O1 (mostly p), and 0% on the half of the atoms that is furthest from the defect.", "bonds_and_near_distances_that_change_most_Å_from_+2_to_+1": ["O1–Mo1 1.905 → 2.032", "O4–Ga3 2.256 → 2.131", "Ga1–O1 2.067 → 1.956", "O4–Mo1 1.921 → 2.028", "O4–Ga2 2.243 → 2.144", "O3–Mo1 1.909 → 1.969"], "columns": "atom | place at x = 0, in Å from the defect's middle | move to x = 1, in Å | moments at x = 0 and 1, in μB | Bader charges likewise", "nearest_atoms": ["Mo1 | 0.00 0.00 0.00 | -0.03 -0.03 0.04 | 0.81 1.62 | 2.73 2.39", "O1 | 0.26 1.49 -1.15 | 0.05 0.08 -0.01 | 0.04 0.08 | -1.21 -1.30", "O2 | 0.27 -1.49 -1.15 | 0.03 -0.03 0.01 | 0.04 0.03 | -1.21 -1.26", "O3 | -1.89 0.00 -0.26 | -0.08 0.02 -0.05 | -0.01 0.04 | -1.24 -1.28", "O4 | 1.83 0.00 0.59 | 0.06 -0.02 0.11 | -0.01 0.03 | -1.27 -1.32", "O5 | -0.19 -1.52 1.41 | 0.01 -0.06 0.04 | 0.03 0.04 | -1.32 -1.32", "O6 | -0.20 1.52 1.42 | 0.01 0.00 0.01 | 0.02 0.03 | -1.32 -1.33", "Ga1 | -0.03 3.13 0.07 | 0.01 -0.04 -0.06 | 0.01 0.01 | 2.05 2.05", "Ga2 | 1.73 1.58 2.18 | 0.01 -0.03 -0.03 | 0.00 0.01 | 2.05 2.05", "Ga3 | 1.73 -1.59 2.18 | 0.01 0.04 -0.03 | 0.00 0.01 | 2.04 2.05"]}, "curves_in_HSE06": {"columns": "x | Q in u½Å | the cell's energy in eV above its own minimum, of Mo_Ga(+2) | of Mo_Ga(+1). Brackets mark a point that the curve leaves out, as one charge's electrons are changing their state there or before it, and a dash one that wasn't obtained.", "points": ["-1.77 | -3.17 | 2.618 | –", "-1.33 | -2.38 | 1.415 | –", "-0.89 | -1.59 | 0.612 | (2.490)", "-0.44 | -0.79 | 0.147 | (1.452)", "0.00 | 0.00 | 0.000 | 0.715", "0.25 | 0.45 | 0.045 | 0.406", "0.50 | 0.89 | 0.177 | 0.181", "0.75 | 1.34 | 0.394 | 0.045", "1.00 | 1.79 | 0.691 | 0.000", "1.44 | 2.58 | 1.407 | 0.139", "1.92 | 3.43 | 2.447 | 0.599", "2.40 | 4.30 | (3.777) | 1.401", "2.91 | 5.21 | – | 2.603"]}, "host_crystal": {"primitive_cell_Å": ["0.0000 3.0398 0.0000", "-1.3888 0.0000 5.6410", "6.1283 -1.5199 0.0022"], "supercell_matrix": [[-2, -2, -1], [-4, 1, 0], [1, -1, -2]], "nearest_image_Å": 12.6, "means_over_directions_in_r²SCAN": {"optical_permittivity": 3.78, "static_permittivity": 11.0, "mean_longitudinal_optical_phonon_meV": 80}, "masses_of_one_band_and_valley_in_HSE06": {"electron": {"density_of_states": 0.27, "harmonic_mean": 0.27}, "hole": {"density_of_states": 3.7, "harmonic_mean": 3.6}}}, "notes_on_the_results": {"notes_with_values_in_HSE06_unless_they_name_another_method": ["In DD-r²SCAN and HISS the carrier changes its orbital on the defect between the minima. The curves keep to one orbital, so barriers beyond that change are less sure."]}, "run_times": ["HSE06 relaxation and search for lower electronic states in our DFT code, 3 runs (170 atoms): 653 to 970 s each on 32 vCPUs (AMD EPYC).", "HSE06 in our DFT code: both charges' relaxations, the points of both curves, and the searches for lower electronic states (170 atoms): 338 s on one H100.", "HSE06 relaxation of the perfect supercell, and band edges in the primitive cell, in our DFT code (170 atoms): 19 s on one H200.", "HSE06 electron–phonon couplings with the band edges in our DFT code (170 atoms): 242 s on one H100.", "DD-r²SCAN in our DFT code: both charges' relaxations, the points of both curves, and the searches for lower electronic states (170 atoms): 444 s on one H100.", "DD-r²SCAN relaxation of the perfect supercell, and band edges in the primitive cell, in our DFT code (170 atoms): 17 s on one H200.", "HISS in our DFT code: both charges' relaxations, the points of both curves, and the searches for lower electronic states (170 atoms): 417 s on one H100.", "HISS relaxation of the perfect supercell, and band edges in the primitive cell, in our DFT code (170 atoms): 51 s on one H200.", "r²SCAN in our DFT code: both charges' relaxations, the points of both curves, and the searches for lower electronic states (170 atoms): 1,856 s on 32 vCPUs (AMD EPYC 9755).", "r²SCAN relaxation of the perfect supercell, and band edges in the primitive cell, in our DFT code (170 atoms): 20 s on 32 vCPUs (AMD EPYC)."]}